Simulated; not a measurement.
{"subject": "Diffusion of one Mo adatom on two layers of pseudomorphic Pt on Ir(111)", "series": ["Adatoms on two layers of pseudomorphic Pt on Ir(111), in which the adatom changes", "Mo adatoms on Ir(111), with a pseudomorphic cap beneath them, in which the cap changes"], "substrate": "The cell has Ir₄₈Pt₃₂ and one adatom, in 10.84 × 10.84 Å at 60°, and is 24.4 Å high. It was cut from the fcc crystal (a = 3.834 Å in r²SCAN+rVV10), with close-packed rows along x, and its lowest 32 atoms are held. The added element's arrangement is a chosen model, begun on the sites that continue the metal's own stacking, and wasn't compared with others, such as mixed, clustered or misfitted ones. The clean slab was relaxed in each semilocal method, also from one random shake, which found nothing lower by over 0.02 eV. No other reconstruction was tried, whatever the real face does.", "method": {"r²SCAN+rVV10": "Plane-wave PAW in the DFT code, with a cutoff of 570 eV (the middle of a smooth one), 3 × 3 k-points centred on Γ, Gaussian smearing of 0.15 eV extrapolated to zero, and a dipole correction. Spin is collinear, with a free moment. Each site and saddle is converged to 0.03 eV/Å on DFT's own forces, and each saddle's DFT curvature along its path is negative or nearly zero, unless a doubt says otherwise. Forces had an SCF tolerance of 1e-6 eV an atom, which is looser than the default. Each energy had the default, and the program's search for lower electronic states.", "PBEsol": "Converged in the same way at its own lattice constant (-0.1%), with a cutoff of 420 eV. Its points began at r²SCAN+rVV10's, and it had no search of its own for other sites or paths.", "RPBE": "Converged in the same way at its own lattice constant (+1.4%), with a cutoff of 420 eV. Its points began at r²SCAN+rVV10's, and it had no search of its own for other sites or paths.", "search": "The learned potential PET-MAD-S v1.6.0 and then PET-OMat-S v1.0.0, corrected to this case's 21 r²SCAN+rVV10 points, proposed the structures. From 6 unlike places it found 2 sites and traced 2 paths between sites, and 4 exchanges with one surface atom, of which DFT followed the lowest if it came within about 0.6 eV of the hops. Every energy here is DFT's, but which sites a saddle joins, and the stability of each point in other directions, rest on that corrected potential. An exchange that DFT didn't follow can still end far below the adatom's lowest site.", "left_out": "The energies have no zero-point or thermal part, and no spin–orbit coupling. The cell is neutral, and the surface has no defects but those named."}, "known_errors": ["No measurement on a strained, capped, alloyed or partly covered metal was compared. Against 87 measured barriers on flat faces, mostly of metals, r²SCAN+rVV10's median error is 26% (0.08 eV), more often too high than too low, which misses our mark of 20%. Between cases that share an adatom or a substrate and differ by over 0.1 eV, it has the right order in 169 of 186 pairs, with a mean error of 47% of the mean difference. The measurements have errors too, and those of different laboratories sometimes differ severalfold. On the 67 that all three have, the median errors are 25% in r²SCAN+rVV10, 26% in PBEsol and 19% in RPBE.", "Against 26 measured adsorption energies of metal atoms, nearly all on metals, r²SCAN+rVV10's median error is 26% (0.53 eV; always guessing the measured median gives 15%), and it binds too strongly in 21. That misses our mark of 10%.", "A harder search from other starts, begun on another potential, was made for 24 random cases of this sort. It changed none of 31 barriers by over 0.03 eV, and 2 more had a value in only one of the searches. Rearranged structures are only met by chance, and it met one over 0.1 eV below the usual search's lowest in 1 of those cases. In one its lowest site was 1.6 eV (20%) higher.", "In 15 random cases on flat metals, two more layers with a finer k-mesh and more vacuum changed barriers by a mean of 0.01 eV (2% of their mean size) and at most 0.03 eV, and adsorption energies by a mean of 0.04 eV (1% or less of their mean size) and at most 0.14 eV. In 1 case the larger cell gave no barrier. In one more the two cells' lowest sites were unlike structures, 2.8 eV apart.", "In 11 random cases on flat metals, a wider cell changed barriers by a mean of 0.01 eV (3% of their mean size) and at most 0.07 eV, and adsorption energies by a mean of 0.04 eV (1% of their mean size) and at most 0.11 eV. In one more the two cells' lowest sites were unlike structures, 1.1 eV apart."], "meanings": "An adsorption energy is from the clean slab and the free atom, and is negative where the atom binds. A barrier for hopping is the highest saddle on the lowest route that was found from the adatom's lowest site to a copy of it, less that site's energy. A structure counts as rearranged, and not as a site, if an atom of the slab has left its place, or if the adatom lies over 2 Å below where it would touch the slab from above (by covalent radii).", "energies_eV": {"barrier for hopping, in the easiest direction": {"r²SCAN+rVV10": 0.2, "PBEsol": 0.209, "RPBE": 0.153}, "adsorption energy": {"r²SCAN+rVV10": -3.898, "PBEsol": -4.581, "RPBE": -3.4}}, "agreement_between_methods": ["The barrier for hopping spans 0.056 eV among these 3 methods, or 30% of their mean size.", "The adsorption energy spans 1.181 eV among these 3 methods, or 30% of their mean size.", "They agree on the sign of each energy that more than one of them gives."], "rates_per_second": {"about": "At 25, 100, 250 and 400 °C, for crossing one copy of that saddle from the site that its barrier counts from, by transition-state theory with no tunnelling or recrossing. Every method takes r²SCAN+rVV10's prefactors, which treat the adatom alone, on a held slab, as a quantum harmonic oscillator. The prefactors haven't been checked against measurements, and an error of 0.1 eV in a barrier changes a rate 49-fold at 25 °C and 5.6-fold at 400 °C.", "hopping, in the easiest direction": {"prefactor": "2.6e12, 2.6e12, 2.6e12, 2.6e12 (from vibrations of 3.1, 3.1 and 5.4 THz at the site, and 4.0 and 5.0 THz across the saddle)", "note": "The barrier is under 3 kT from 400 °C in RPBE. The motion is then no longer by separate hops, and the rate is only a scale.", "r²SCAN+rVV10": "1.1e9, 5.2e9, 3.1e10, 8.3e10", "PBEsol": "7.7e8, 4.0e9, 2.5e10, 7.1e10", "RPBE": "6.8e9, 2.3e10, 8.8e10, 1.9e11", "fastest_over_slowest": "8.8, 5.7, 3.5, 2.6"}}, "routes_in_r²SCAN+rVV10": {"barrier for hopping, in the easiest direction": "Routes of this height span the whole plane. On the corrected potential one of them has 2 moves, of 1.6 and 1.6 Å, and advances by (2.7, 0.0) Å."}, "sites_and_saddles_in_r²SCAN+rVV10": {"lowest site": {"place": "an fcc hollow (above no atom of the second layer)", "nearest_neighbours_A": "3 Pt at 2.52", "height_over_the_clean_slab's_outermost_atom_A": 2.01, "most_displaced_atom_of_the_slab": "Pt, by 0.09 Å", "adatom's_Bader_charge_e": 0.92, "adatom's_Hirshfeld_moment_muB": 2.9, "cell's_moment_muB": 3.19, "change_in_the_work_function_eV": -1.21, "atoms_around_the_adatom_A": "Mo 0.00 0.00 0.00; Pt 1.40 -0.81 -1.93; Pt 0.00 1.61 -1.93; Pt -1.40 -0.81 -1.93; Pt -2.73 1.57 -1.98; Pt 0.00 -3.15 -1.98; Pt 2.73 1.57 -1.98"}, "saddle of the hop": {"energy_over_the_lowest_site_eV": 0.2, "place": "a bridge", "nearest_neighbours_A": "2 Pt at 2.46, 1 Pt at 2.92, 1 Pt at 2.94", "height_over_the_clean_slab's_outermost_atom_A": 1.96, "most_displaced_atom_of_the_slab": "Pt, by 0.18 Å", "adatom's_Bader_charge_e": 0.91, "adatom's_Hirshfeld_moment_muB": 3.01, "cell's_moment_muB": 3.34, "change_in_the_work_function_eV": -1.09, "adatom's_rough_share_of_the_motion_along_the_path": 0.9, "atoms_around_the_adatom_A": "Mo 0.00 0.00 0.00; Pt 1.45 0.02 -1.99; Pt -1.45 0.02 -1.99; Pt 0.00 -2.30 -1.80; Pt 0.00 2.33 -1.80; Pt -2.73 -2.35 -1.96; Pt 2.73 -2.35 -1.96; Pt 2.73 2.38 -1.95; Pt -2.73 2.38 -1.95"}, "other site 1": {"energy_over_the_lowest_site_eV": 0.043, "place": "an hcp hollow (above an atom of the second layer)", "nearest_neighbours_A": "3 Pt at 2.52", "height_over_the_clean_slab's_outermost_atom_A": 1.99, "most_displaced_atom_of_the_slab": "Pt, by 0.08 Å", "adatom's_Bader_charge_e": 0.92, "adatom's_Hirshfeld_moment_muB": 2.89, "cell's_moment_muB": 3.31, "change_in_the_work_function_eV": -1.18, "atoms_around_the_adatom_A": "Mo 0.00 0.00 0.00; Pt -1.40 0.81 -1.93; Pt 1.40 0.81 -1.93; Pt 0.00 -1.62 -1.93; Pt 0.00 3.15 -1.97; Pt 2.73 -1.57 -1.97; Pt -2.73 -1.57 -1.97"}}, "clean_surface": {"work_function_eV": {"r²SCAN+rVV10": 5.84, "PBEsol": 5.82, "RPBE": 5.56}, "top_layer's_d_band_centre_from_the_Fermi_level_eV": {"r²SCAN+rVV10": {"Pt": -2.44}}}, "free_atom": {"moment_muB": {"r²SCAN+rVV10": 6.0, "PBEsol": 6.0, "RPBE": 6.0}}, "notes_on_the_results": {"doubts": ["The methods give the adatom unlike spins at its lowest site, with 2.9 μB in r²SCAN+rVV10, 0.0 μB in PBEsol and 2.2 μB in RPBE."]}, "run_times": ["r²SCAN+rVV10 relaxation of a bulk metal in the DFT code (1 atoms): 12 s on 8 vCPUs (AMD EPYC).", "r²SCAN+rVV10 relaxation of a clean slab (80 atoms): 810 s on 16 vCPUs (AMD EPYC).", "search for sites and paths on the learned potential PET-MAD-S v1.6.0 (81 atoms): 397 s on 8 vCPUs (AMD EPYC).", "r²SCAN+rVV10 single points that steer the search in the DFT code, 7 runs (81 atoms): 312 to 1,113 s each on 16 vCPUs (AMD EPYC, AMD EPYC 9755, Intel Xeon, Intel Xeon 6975P-C).", "search for sites and paths on the learned potential PET-OMat-S v1.0.0, corrected to the DFT points so far, 3 runs (81 atoms): 124 to 343 s each on 8 vCPUs (AMD EPYC).", "r²SCAN+rVV10 points that settle a minimum, and its search for lower states, in the DFT code, 2 runs (81 atoms): 760 to 953 s each on 16 vCPUs (AMD EPYC, Intel Xeon).", "r²SCAN+rVV10 points that settle a saddle, and its search for lower states, in the DFT code (81 atoms): 1,202 s on 16 vCPUs (AMD EPYC).", "r²SCAN+rVV10 single point of a clean slab, with the search for lower states, in the DFT code (80 atoms): 1,165 s on 16 vCPUs (AMD EPYC).", "r²SCAN+rVV10 states of a free atom in the DFT code (1 atoms): 34 s on 8 vCPUs (AMD EPYC).", "r²SCAN+rVV10 single points for the adatom's vibrations in the DFT code, 2 runs (81 atoms): 1,112 to 1,503 s each on 16 vCPUs (Intel Xeon, Intel Xeon 6975P-C).", "PBEsol relaxation of a bulk metal in the DFT code (1 atoms): 8 s on 8 vCPUs (AMD EPYC).", "PBEsol relaxation of a clean slab, 2 runs (80 atoms): 22 to 259 s each on 16 vCPUs (AMD EPYC).", "PBEsol single point of a clean slab, with the search for lower states, in the DFT code (80 atoms): 334 s on 16 vCPUs (AMD EPYC).", "PBEsol states of a free atom in the DFT code (1 atoms): 10 s on 8 vCPUs (AMD EPYC).", "PBEsol points that settle a minimum, and its search for lower states, in the DFT code, 2 runs (81 atoms): 1,149 to 2,313 s each on 16 vCPUs (Intel Xeon, Intel Xeon 6975P-C).", "PBEsol points that settle a saddle, and its search for lower states, in the DFT code (81 atoms): 1,200 s on 16 vCPUs (Intel Xeon).", "RPBE relaxation of a bulk metal in the DFT code (1 atoms): 9 s on 8 vCPUs (AMD EPYC).", "RPBE relaxation of a clean slab, 2 runs (80 atoms): 24 to 276 s each on 16 vCPUs (AMD EPYC).", "RPBE single point of a clean slab, with the search for lower states, in the DFT code (80 atoms): 299 s on 16 vCPUs (AMD EPYC).", "RPBE states of a free atom in the DFT code (1 atoms): 9 s on 8 vCPUs (AMD EPYC).", "RPBE points that settle a minimum, and its search for lower states, in the DFT code, 2 runs (81 atoms): 392 to 594 s each on 16 vCPUs (AMD EPYC).", "RPBE points that settle a saddle, and its search for lower states, in the DFT code (81 atoms): 519 s on 16 vCPUs (Intel Xeon)."]}